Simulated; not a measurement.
{"formula": "BiAlO3", "space_group": "Pmc2_1", "property": "spin–orbit splittings at the band edges", "method": {"name": "r²SCAN with spin–orbit coupling", "program": "dft", "known_error": "In our tests on 11 semiconductors with no atom heavier than tellurium, r²SCAN's split-off energies were typically 5% under the measured ones (in Carrier and Wei, arXiv:cond-mat/0403409), while its gaps are usually too narrow, and its spin splittings have had only one test against measurement (Sakano et al., arXiv:1205.3005)."}, "notes": ["The bands, and so the gap, were made self-consistent with spin–orbit coupling, with no atom moved.", "Coordinates of k are in the reciprocal axes of the conventional cell.", "The remaining notes are on the crystal's structure and ground state.", "With spin–orbit coupling a gap in r²SCAN is usually too narrow, so it needn't be nearer the real one than the gap without."], "caution": "The crystal's structure or ground state is in some doubt; see the notes after the results.", "structure": {"cell": {"a": 3.637, "b": 5.593, "c": 5.75}, "sites": [["Bi", "2a", 0, 0.1952, 0], ["Al", "2b", 0.5, 0.2953, 0.4372], ["O", "2a", 0, 0.2381, 0.3819], ["O", "2b", 0.5, 0.0222, 0.6247], ["O", "2b", 0.5, 0.4635, 0.144]], "relaxed_in": "r²SCAN", "starting_structure": "a calculated one from the Alexandria database"}, "values": {"r²SCAN_gap_without_the_coupling_eV": 2.99, "r²SCAN_gap_with_the_coupling_eV": 2.65, "valence_top_at": "near k = (0.49, 0, 0)", "conduction_bottom_at": "near k = (0, 0.5, 0.44)", "valence_spin_splitting_meV": 22, "valence_spin_splitting_coefficient_α_eV_Å": 0.46, "conduction_spin_splitting_meV": 0}, "ground_state": {"method": "r²SCAN", "program": "dft", "energy_above_hull_meV_per_atom": 59, "magnetic_order": "none"}, "notes_on_the_results": {"notes": ["Without the coupling, neither edge is a threefold level that lies clear of the other bands, so no split-off energy is given.", "Spins at the valence edge: the band's two branches lie 22 meV apart. The edge lies 0.024 Å⁻¹ from the zone-boundary point k = (0.5, 0, 0), where time reversal makes them meet, and 6.9 meV higher than the band there. Near that point they part by 2αk, with a linear coefficient α of 0.46 eV Å along [1 0 0], 0.26 along [0 1 0], and next to nothing at right angles to both. The spins circle round the point at right angles to k, in Rashba's pattern. Their component along any one axis makes up at most 76% of their squared length, with each direction of k weighted by its splitting squared. Rashba's pattern makes up 93% of the spins' squared length, with the same weights.", "Spins at the conduction edge: the band's two branches lie within 1 meV of each other. The edge lies 0.068 Å⁻¹ from the zone-boundary point k = (0, 0.5, 0.5), where time reversal makes them meet, and 38 meV lower than the band there. That is more than the splitting, so the edge has been moved by something else, and no linear coefficient describes it.", "The remaining notes are on the crystal's structure and ground state.", "Another structure of this formula, one built by analogy with a form of BiGaO₃, in space group Pcca, lies 13 meV per atom below the crystal.", "Another structure of this formula, a measured one (COD 4002369) in space group R3c, lies 6 meV per atom below the crystal.", "Without spin–orbit coupling, a wide gap in r²SCAN of an oxide of Bi is typically within about 10% of the measured edge of absorption."]}, "run_times": {"this_property": ["r²SCAN+SOC single point with band energies (10 atoms, 72 k-points, with a search for the band edges over many further k-points): 20 s on 16 vCPUs (AMD EPYC)."]}}